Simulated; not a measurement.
{"formula": "Ge3Te2Se", "space_group": "Pmmn", "property": "refractive index and optical absorption", "method": {"name": "r²SCAN+rVV10 by independent particles, moved to HSE06's gap, without excitons, local fields, phonons or spin–orbit coupling", "program": "dft", "known_error": "In our tests on 54 crystals with direct gaps over 1.2 eV, it missed the refractive index measured below the gap by 3% on average, while Abbe numbers were about a quarter too high, and absorption near the edge was often only half the measured."}, "notes": ["Coordinates of k are in the reciprocal axes of the conventional cell."], "caution": "Some of these results are doubtful; see the notes after them.", "structure": {"origin_choice": 2, "cell": {"a": 4.131, "b": 12.363, "c": 5.924}, "sites": [["Ge", "2a", 0.25, 0.25, 0.2022], ["Ge", "4e", 0.25, 0.5897, 0.236], ["Te", "4e", 0.25, 0.5792, 0.7482], ["Se", "2a", 0.25, 0.25, 0.7727]], "relaxed_in": "r²SCAN+rVV10", "starting_structure": "a calculated one from the Alexandria database"}, "values": {"refractive_index_at_long_wavelengths": 7.13, "electronic_permittivity": 50.9, "refractive_index_at_589_nm": 4.2, "refractive_index_at_589_nm_by_polarisation": {"along a": 4.05, "along b": 3.86, "along c": 4.93}, "birefringence_at_long_wavelengths": 0.997, "birefringence_at_589_nm": 1.064, "abbe_number": null, "onset_of_direct_absorption_at_1_per_μm_eV": 0.65, "onset_above_band_gap_eV": 0.12, "onset_of_direct_absorption_at_10_per_μm_eV": 0.93, "direct_absorption_at_589_nm_per_μm": 140, "efficiency_of_an_ideal_solar_cell_0.5_μm_thick_by_direct_absorption_percent": 15.0}, "ground_state": {"method": "r²SCAN+rVV10", "program": "dft", "energy_above_hull_meV_per_atom": 67, "magnetic_order": "none"}, "notes_on_the_results": {"notes": ["Every transition is moved up by 0.27 eV, which makes the least direct gap 0.60 eV, as in HSE06. The band gap in HSE06 is 0.53 eV, and without phonons nothing is absorbed between the two.", "The transition across r²SCAN+rVV10's least direct gap, at a point near k = (0.47, 0, 0.5), is allowed: its Kane energy 2|p|²/m is 1.89 eV, as a mean over polarisations (5.5 along a, 0.00 along b and 0.15 along c). Another strong transition lies only 0.07 eV higher, and isn't counted.", "The polarisations' onsets lie close together: their spread, from where one reaches 1 per μm to where all do, is 0.06 eV.", "Up to 8 eV, the mean ε₂, smoothed, has peaks of 100 at 1.8 eV and 6.0 at 7.6 eV.", "Light of 589 nm lies above the direct gap, so the index there is the real part of a complex one, which we haven't tested and which can change fast with the wavelength. The mean index doesn't rise from 656 nm to 486, where it is 6.75 and 2.83, so it has no Abbe number.", "Sunlight (AM1.5G) offers 65.8 mA/cm² above the band gap of 0.53 eV, of which a film 500 nm thick on a mirror, with no reflection at its front, absorbs 61.3 by direct transitions. With only the radiative loss of a perfect absorber with that gap, a film's efficiency would be 15.0%.", "Spin–orbit coupling, which is left out, narrows the least direct gap by 0.10 eV, and may move the onsets by as much.", "The onsets share the error of HSE06's gap. In our tests on 27 semiconductors to which it gave under 1 eV, HSE06 missed the measured gap by 0.2 eV on average.", "The remaining notes are on the crystal's structure and ground state.", "Another structure of this formula, one from OQMD in space group P3m1, lies 22 meV per atom below the crystal.", "In r²SCAN+rVV10, a gap as narrow as this crystal's is often half the real one, or less."]}, "run_times": {"this_property": ["HSE06 single point with band energies, 4 runs (12 atoms, 64 k-points): from 52 s (bands at 5 k-points) to 81 s (bands at 17 k-points) on 16 vCPUs (AMD EPYC), summing to 4.6 min.", "r²SCAN+rVV10 single point with independent-particle optics, 2 runs (12 atoms, 96 k-points): 30 s (1 k-point for the optics, 16 empty bands) and 25 min (56 empty bands) on 4 vCPUs (AMD EPYC).", "Together these used 2.9 vCPU-hours."]}}